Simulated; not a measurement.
{"formula": "Zn2TiWO6", "space_group": "R3", "property": "refractive index and optical absorption", "method": {"name": "r²SCAN+U by independent particles, moved to HSE06's gap, without excitons, local fields, phonons or spin–orbit coupling", "program": "dft", "known_error": "We have no test on magnets, and in our tests on 54 other crystals with direct gaps over 1.2 eV, it missed the refractive index measured below the gap by 3% on average."}, "notes": ["In a magnet one shift for all transitions is crude, and those within an ion's own shell, which colour many such crystals, are missing. If p, d or f levels of W form a band edge, spin–orbit coupling mixes them, which can brighten a weak or forbidden transition, though not one that parity forbids, and can shrink the spread between polarisations.", "Spin–orbit coupling, which is left out, may change the gap and this spectrum.", "The onsets share the error of HSE06's gap. In our one test on a magnet of a 4d or 5d metal HSE06's gap was about 2 eV wider than the measured one, and in 44 magnetic insulators of 3d metals it missed by 0.7 eV on average.", "The remaining notes are on the crystal's structure and ground state.", "The gap in r²SCAN+U may be too narrow, but a U on Mo or W can also open a gap in a crystal that is really a metal.", "The magnetic orders were compared without spin–orbit coupling, which is strong on W, and can change which is lowest.", "r²SCAN+U can choose the wrong magnetic order, or give one to a crystal that really has none."], "caution": "Some of these results are doubtful; see the notes after them.", "structure": {"cell": {"a": 5.163, "c": 13.886}, "sites": [["Zn", "3a", 0, 0, 0], ["Zn", "3a", 0, 0, 0.4885], ["Ti", "3a", 0, 0, 0.2184], ["W", "3a", 0, 0, 0.715], ["O", "9b", -0.0036, 0.6303, 0.9573], ["O", "9b", 0.0438, 0.3509, 0.793]], "relaxed_in": "r²SCAN+U (U = 1.4 eV on Ti and 3 eV on W)", "starting_structure": "a calculated one from the Alexandria database"}, "values": {"refractive_index_at_long_wavelengths": 2.53, "electronic_permittivity": 6.39, "refractive_index_at_589_nm": 2.17, "refractive_index_at_589_nm_by_polarisation": {"across c": 2.05, "along c": 2.41}, "birefringence_at_long_wavelengths": 0.04, "birefringence_at_589_nm": 0.363, "abbe_number": null, "onset_of_direct_absorption_at_1_per_μm_eV": 1.27, "onset_above_band_gap_eV": 0.32, "onset_of_direct_absorption_at_10_per_μm_eV": 1.82, "direct_absorption_at_589_nm_per_μm": 12, "efficiency_of_an_ideal_solar_cell_0.5_μm_thick_by_direct_absorption_percent": 22.3}, "ground_state": {"method": "r²SCAN+U", "program": "dft", "energy_above_hull_meV_per_atom": 81, "magnetic_order": "antiferromagnetic"}, "notes_on_the_results": {"notes": ["Every transition is moved down by 0.13 eV, which makes the least direct gap 1.12 eV, as in HSE06. The band gap in HSE06 is 0.95 eV, and without phonons nothing is absorbed between the two.", "The transition across r²SCAN+U's least direct gap is forbidden or nearly so: its Kane energy 2|p|²/m is under 0.01 eV. No transition at that point up to 3.0 eV higher has a mean Kane energy of 1 eV.", "Some polarisation reaches 1 per μm at 1.25 eV, and at 1.33 eV all of them do, a spread of 0.09 eV. By axis, it is first reached at 1.25 eV across c and 1.33 eV along c.", "Up to 8 eV, the mean ε₂, smoothed by 0.1 eV, has peaks of 3.7 at 1.9 eV, 6.7 at 4.3 eV and 5.1 at 6.7 eV.", "Light of 589 nm lies above the direct gap, so the index there is the real part of a complex one, which we haven't tested and which can change fast with the wavelength. The mean index doesn't rise from 656 nm to 486, where it is 2.75 and 2.18, so it has no Abbe number.", "Sunlight (AM1.5G) offers 50.7 mA/cm² above the band gap of 0.95 eV, of which a film 500 nm thick on a mirror, with no reflection at its front, absorbs 36.8 by direct transitions. With only the radiative loss of a perfect absorber with that gap, a film's efficiency would be 22.3%.", "HSE06 can hold up moments and open a false gap in a compound of a 4d or 5d metal that is really a metal, as many ruthenates and molybdates are.", "The remaining notes are on the crystal's structure and ground state.", "The lowest calculated mixture of competing phases rests on the fitted energy of W, with which that metal's compounds are usually off by 0.1 eV for each of its atoms, and seldom by over 0.3. Alloys and other metal-rich compounds of W are left out in r²SCAN+U, and one of them might lower the mixture."]}, "run_times": {"this_property": ["HSE06 single point with band energies, 2 runs (20 atoms, 32 k-points, bands at 1 k-point, spin-polarised): 28 to 33 s each on 16 vCPUs (AMD EPYC).", "PBEsol+U single point, 2 runs (20 atoms, 16 k-points, spin-polarised): 6 to 8 s each on 4 vCPUs (AMD EPYC).", "PBEsol+U search for the lowest filling of the orbitals (20 atoms, 16 k-points, spin-polarised, light settings): 41 s on 4 vCPUs (AMD EPYC).", "r²SCAN+U single point with independent-particle optics (20 atoms, 196 k-points, 157 bands, k·p interpolation between the k-points, spin-polarised): 52 s on 16 vCPUs (AMD EPYC).", "r²SCAN+U single point with independent-particle optics (20 atoms, 196 k-points, 1 k-point for the optics, 45 empty bands, spin-polarised): 34 s on 16 vCPUs (AMD EPYC).", "Together these used 43 vCPU-minutes."]}}